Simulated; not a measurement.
{"formula": "BaCaCrF7", "space_group": "P2_1/c", "property": "band gap", "method": {"name": "HSE06, without phonons or spin–orbit coupling", "program": "dft", "known_error": "In our tests on 44 magnetic insulators of 3d metals, HSE06 missed the measured gap, mostly an edge of absorption, by 0.7 eV on average, and was usually too wide."}, "notes": ["Excitations within a partly filled d shell can absorb light far below this gap.", "Coordinates of k are in the reciprocal axes of the conventional cell.", "The remaining notes are on the crystal's structure and ground state.", "r²SCAN+U can choose the wrong magnetic order, or give one to a crystal that really has none."], "caution": "The crystal's structure or ground state is in some doubt; see the notes after the results.", "structure": {"cell": {"a": 5.523, "b": 10.86, "c": 9.451, "beta": 91.92}, "sites": [["Ba", "4e", 0.2308, 0.1527, 0.4804], ["Ca", "4e", 0.2163, 0.5767, 0.3615], ["Cr", "4e", 0.3087, 0.6545, 0.6995], ["F", "4e", 0.0268, 0.7325, 0.7745], ["F", "4e", 0.1079, 0.5257, 0.1443], ["F", "4e", 0.1474, -0.0179, 0.1093], ["F", "4e", 0.2288, 0.7383, 0.5273], ["F", "4e", 0.4078, 0.1041, 0.8986], ["F", "4e", 0.3995, 0.5572, 0.8589], ["F", "4e", 0.4983, 0.7091, 0.2724]], "relaxed_in": "r²SCAN+U (U = 1 eV on Cr)", "starting_structure": "a calculated one from the Materials Project"}, "values": {"band_gap_eV": 5.79, "gap_type": "direct", "valence_top_at": "zone-boundary point k = (0.5, 0, 0)", "conduction_bottom_at": "zone-boundary point k = (0.5, 0, 0)", "least_direct_gap_eV": 5.79, "sizes_of_the_largest_moments_within_atomic_spheres_μB": {"Cr": 2.41}}, "ground_state": {"method": "r²SCAN+U", "program": "dft", "energy_above_hull_meV_per_atom": 32, "band_gap_eV": 4.03, "magnetic_order": "ferromagnetic", "kind_of_order_is_decided_in_this_method": false}, "notes_on_the_results": {"notes": ["Both edges belong to the majority spin.", "The valence bands are as high at a point near k = (0.38, 0, −0.32), to within 0.01 eV.", "The remaining notes are on the crystal's structure and ground state.", "The crystal's relaxation moved far from the starting structure.", "Another structure of this formula, one from the Materials Project in space group P2/c, lies 31 meV per atom below the crystal.", "The magnetic order is undecided, since the lowest states are too close to rank with confidence.", "The gap depends on the order: in r²SCAN+U and on the same k-points, another state, with opposed spins and no net moment, has a gap that is 0.06 eV wider."]}, "run_times": {"this_property": ["HSE06 single point with band energies (40 atoms, 12 k-points, bands at 7 k-points, spin-polarised): 85 s on 32 vCPUs (Intel Xeon)."]}}